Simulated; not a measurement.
{"formula": "Li4Y5Tl4", "space_group": "I4/m", "property": "relaxed structure and formation energy", "method": {"name": "r²SCAN", "program": "our DFT code", "known_error": "On alloys and other crystals with few anions or none in our tests, it missed measured formation enthalpies by 0.05 eV per atom and volumes by 1.5% on average. Its competing phases and elements may have used any of our builds. Put on one zero, their energies agreed within 0.13 meV per atom in nine of ten, but about one magnetic run in fifty ended in another state."}, "notes": ["The values with spin–orbit coupling rest on a further run, with no atom moved and the spins started along c. All the others leave it out. In our tests on six compounds, our DFT code and VASP differed by 0.01 eV per atom on average in the coupling's effect on the formation energy.", "The hull is built from a list of measured and predicted phases of these elements, in the same method. Most of those were relaxed by a learned potential and then loosely by DFT, which in a few left the potential's cell as it was.", "In our tests the cohesive energies of 22 transition metals missed by 0.4 eV per atom on average, and a compound carries its elements' errors in proportion.", "Without spin–orbit coupling, which lowers free atoms of Tl, Pb, Bi and Po, the cohesive energy is too high.", "The states at the Fermi level are averaged over about 0.1 eV.", "A label such as Y1 counts that element's sites, in the structure's order.", "The formation energy is relative to bcc Li, hcp Y (ferromagnetic in r²SCAN, unlike the real metal; the moments lower that metal by about 40 meV per Y atom) and hcp Tl.", "Our list of phases has no other structure of this formula, so none was compared.", "r²SCAN can give a metal moments that are too large, or that the real one lacks, and can choose the wrong order."], "structure": {"cell": {"a": 12.833, "c": 3.976}, "sites": [["Li", "8h", 0.0957, 0.4193, 0], ["Y", "2a", 0, 0, 0], ["Y", "8h", 0.2874, 0.6264, 0], ["Tl", "8h", 0.0651, 0.7499, 0]], "relaxed_in": "r²SCAN", "before_relaxation": {"source": "a calculated one from the Alexandria database", "space_group": "I4/m", "cell": {"a": 12.986, "c": 3.905}, "sites": [["Li", "8h", 0.0934, 0.4208, 0], ["Y", "2a", 0, 0, 0], ["Y", "8h", 0.2847, 0.6282, 0], ["Tl", "8h", 0.0645, 0.7511, 0]]}}, "values": {"formation_energy_eV_per_atom": -0.382, "energy_above_hull_meV_per_atom": 9, "cohesive_energy_eV_per_atom": 3.09, "band_gap_eV": 0.0, "states_at_fermi_level_per_eV_per_atom": 0.35, "unenhanced_sommerfeld_coefficient_mJ_per_K2_per_mol_of_atoms": 0.82, "density_g_per_cm3": 6.54, "volume_Å3_per_atom": 25.18, "magnetic_order": "ferromagnetic", "kind_of_order_is_decided_in_this_method": true, "net_moment_μB_per_formula_unit": 1.24, "formation_energy_with_spin_orbit_eV_per_atom": -0.427, "band_gap_with_spin_orbit_eV": 0.0, "states_at_fermi_level_with_spin_orbit_per_eV_per_atom": 0.36, "dimensions_of_bonding": 3, "is_polar": false, "nearest_neighbours_Å": {"Li–Tl": 2.81, "Y–Tl": 3.17}, "neighbours": {"Li": "3 Tl (2 at 2.81 and 1 at 3.00 Å), 5 Li (4 at 3.02 and 1 at 3.21 Å) and 2 Y at 3.34 Å", "Y1": "4 Tl at 3.32 Å and 10 Y (8 at 3.74 and 2 at 3.98 Å)", "Y2": "5 Tl (2 at 3.17, 2 at 3.20 and 1 at 3.26 Å), 3 Li (2 at 3.34 and 1 at 3.62 Å) and 6 Y (2 at 3.74, 2 at 3.87 and 2 at 3.98 Å) [1 more Li at 3.95 Å]", "Tl": "3 Li (2 at 2.81 and 1 at 3.00 Å) and 6 Y at 3.17 to 3.32 Å"}, "shortest_distances_of_other_pairs_Å": {"Tl–Tl": 3.98}, "lowest_mixture_of_other_formulas": [{"formula": "Li2YTl", "space_group": "Fm-3m", "share_of_atoms": 0.615, "formation_energy_eV_per_atom": -0.316, "structure_is_from": "the Materials Project"}, {"formula": "Y3Tl2", "space_group": "I4/mcm", "share_of_atoms": 0.385, "formation_energy_eV_per_atom": -0.51, "structure_is_by_analogy": true}], "energy_above_that_mixture_meV_per_atom": 9}, "notes_on_the_results": {"notes": ["DFT reaches this structure both by itself and after a learned potential has taken the relaxation's first steps. No distortion of lower symmetry was looked for, except any that an order of spins or orbitals brings, so the crystal may be unstable against one."]}, "run_times": {"relaxation_and_ground_state": ["The learned potential PET-MAD, first guess at the structure, which DFT may not use (13 atoms): 14 s on 4 vCPUs (AMD EPYC).", "Our DFT code, r²SCAN single point, 4 runs (13 atoms): from 7 s (96 k-points, light settings) to 15 s (96 k-points, spin-polarised, light settings) on 4 vCPUs (AMD EPYC), summing to 47 s.", "Our DFT code, r²SCAN single point, 9 runs (spin-polarised): from 13 s (13 atoms, 320 k-points) to 4.8 min (52 atoms, 80 k-points) on 16 vCPUs, summing to 10 min.", "Our DFT code, r²SCAN relaxation, 7 runs (spin-polarised): from 12 s (13 atoms, 81 k-points, 5 steps) to 3.8 min (52 atoms, 80 k-points, 4 steps) on 16 vCPUs, summing to 10 min.", "Our DFT code, r²SCAN single point with band energies (13 atoms, 320 k-points, bands at 114 k-points, spin-polarised): 19 s on 16 vCPUs (AMD EPYC).", "Our DFT code, r²SCAN single point with density of states (13 atoms, 81 k-points, 648-point k-mesh for the density of states, spin-polarised): 11 s on 16 vCPUs (AMD EPYC).", "Our DFT code, r²SCAN+SOC single point with density of states (13 atoms, 81 k-points, 648-point k-mesh for the density of states): 27 s on 16 vCPUs (AMD EPYC).", "Together these used 5.7 vCPU-hours."]}}